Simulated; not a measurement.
{"formula": "Ho2CdGe2", "space_group": "P4/mbm", "property": "Bader charges", "method": {"name": "r²SCAN, with Bader's analysis of the density", "program": "our DFT code", "known_error": "In our tests on ten compounds of lanthanides with 4f in the core, our DFT code's charge on the lanthanide was 0.03 to 0.08 e higher than VASP's, and no other element's differed by more."}, "notes": ["A Bader charge is not an oxidation state: in a salt it's usually smaller, and in an alloy it also counts how the atoms share the space.", "Our own script averages the atoms' charges, and gives any maximum of the density on a bond between two like atoms of a non-metal or metalloid to those atoms.", "Electrons between the atoms, as in an electride, count as an atom's unless the density has a maximum there.", "The remaining notes are on the crystal's structure and ground state.", "Ho is calculated as trivalent, with its 4f electrons held in the core, so their moment and levels are left out. Its PAW file is pslibrary's, regenerated with an added f projector that was set by agreement with VASP."], "structure": {"cell": {"a": 7.248, "c": 4.156}, "sites": [["Ho", "4g", 0.1784, 0.6784, 0], ["Cd", "2b", 0, 0, 0.5], ["Ge", "4h", 0.3785, 0.8785, 0.5]], "relaxed_in": "r²SCAN", "starting_structure": "a calculated one from the Open Quantum Materials Database"}, "values": {"mean_charges_e": {"Ho": 1.49, "Cd": -0.38, "Ge": -1.3}, "mean_basin_volumes_Å3": {"Ho": 17.4, "Cd": 24.9, "Ge": 24.7}}, "ground_state": {"method": "r²SCAN", "program": "our DFT code", "energy_above_hull_meV_per_atom": 0, "magnetic_order_without_4f_moments": "none"}, "run_times": {"this_property": ["Our DFT code, r²SCAN single point with Bader charges (10 atoms, 384 k-points): 24 s on 4 vCPUs (AMD EPYC)."]}}